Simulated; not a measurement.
{"material": "amorphous Si₅₆Ge₃₆Ca₈ oxide", "nominal_atomic_percent": {"Ca": 2.74, "Ge": 12.33, "O": 65.75, "Si": 19.18}, "how_its_cells_were_made": "The learned potential PET-MAD-S 1.6 cooled 6 melts of about 99 atoms (starting temperature 3900 to 4400 K) at 87 to 98 K/ps, with its pressure corrected to DFT's, to 45% of their starting temperature, and then to 300 K in a few ps. VASP, in r²SCAN+rVV10 without spin, then relaxed each glass's atoms and volume at 0 K. Springs kept the hot anions from pairing. So fast a quench leaves more disorder than a real glass has, and the composition may really crystallise or unmix.", "cell": "Number 5 of 6. One cell's values scatter about the glass's.", "atoms_in_the_cell": {"Ca": 3, "Ge": 12, "O": 65, "Si": 19}, "structure": {"method": "A learned potential's quench, last relaxed in r²SCAN+rVV10 by our DFT code.", "cubic_cell_side_angstrom": 11.317, "positions_angstrom": {"Ca": [[10.11, 1.87, 9.88], [4.66, 2.62, 2.32], [7.08, 0.4, 0.32]], "Ge": [[7.0, 0.15, 8.36], [9.43, 8.91, 4.65], [0.78, 0.84, 6.31], [7.74, 8.52, 7.44], [7.44, 3.09, 4.56], [3.07, 2.69, 5.56], [5.3, 4.46, 10.96], [1.52, 1.7, 0.82], [7.74, 3.39, 1.22], [0.36, 4.51, 8.75], [5.46, 10.56, 3.35], [7.36, 3.25, 9.31]], "O": [[5.67, 3.56, 9.41], [3.31, 3.73, 6.95], [1.27, 9.77, 3.01], [1.04, 10.0, 9.52], [10.45, 11.23, 1.74], [10.34, 0.79, 6.23], [6.94, 3.19, 2.92], [5.87, 10.85, 9.63], [3.53, 6.64, 3.18], [9.08, 6.67, 10.9], [8.36, 7.38, 8.55], [6.5, 9.2, 3.05], [1.59, 5.48, 7.98], [8.95, 8.13, 3.17], [8.46, 3.42, 10.68], [4.32, 10.33, 7.52], [2.25, 5.49, 1.19], [3.66, 1.1, 6.04], [1.34, 10.7, 5.5], [4.76, 7.34, 5.36], [8.25, 5.02, 1.48], [11.1, 8.62, 4.92], [6.2, 3.47, 5.78], [0.95, 4.37, 10.45], [6.6, 5.66, 10.76], [7.96, 3.97, 7.86], [10.87, 9.17, 0.27], [5.52, 10.72, 5.09], [8.07, 10.2, 7.88], [6.01, 8.26, 7.49], [8.41, 4.41, 5.28], [7.23, 7.41, 1.3], [0.0, 2.35, 1.39], [4.0, 7.4, 0.7], [7.78, 1.48, 9.19], [11.17, 2.96, 8.32], [3.28, 0.14, 9.65], [9.1, 10.61, 4.41], [1.72, 7.8, 10.69], [8.01, 1.52, 5.05], [10.23, 1.6, 3.71], [1.33, 2.28, 5.54], [6.62, 5.95, 6.68], [4.8, 4.96, 1.41], [2.38, 8.34, 4.9], [3.65, 4.78, 10.36], [9.27, 11.22, 10.69], [2.68, 2.97, 0.62], [4.14, 6.22, 7.64], [10.78, 7.96, 9.29], [8.73, 1.9, 1.48], [2.73, 9.74, 0.72], [4.02, 8.96, 9.88], [6.05, 0.89, 7.14], [10.22, 5.48, 8.81], [2.61, 5.84, 5.55], [3.62, 3.17, 4.05], [1.01, 1.06, 10.58], [6.15, 2.94, 0.51], [3.81, 10.07, 3.11], [8.46, 8.21, 5.89], [8.32, 9.78, 1.2], [1.28, 0.69, 7.96], [2.35, 0.66, 1.93], [5.8, 0.51, 2.24]], "Si": [[3.67, 6.12, 1.67], [2.53, 10.36, 2.2], [4.37, 10.35, 9.14], [7.79, 6.18, 0.43], [7.28, 4.51, 6.49], [7.74, 8.62, 2.21], [5.35, 6.93, 6.81], [9.62, 6.84, 9.39], [3.3, 7.04, 4.72], [1.19, 9.38, 4.6], [1.69, 0.14, 9.38], [2.33, 4.46, 11.25], [9.77, 10.31, 0.57], [9.44, 0.79, 4.89], [4.84, 0.1, 6.38], [3.14, 8.44, 11.15], [0.44, 8.72, 10.3], [10.17, 1.45, 2.12], [2.91, 5.29, 7.06]]}}, "density": {"method": "The volume that VASP's r²SCAN+rVV10 gave after the learned potential's quench.", "known_error": "It was 4% from the measured density (root mean square) in 45 oxide glasses and dense films.", "g_per_cm3": 2.94}, "thermal_conductivity": {"method": "Calculated by the harmonic theory of Allen and Feldman, in r²SCAN+rVV10 without spin, by our plane-wave PAW DFT code. That relaxed the cell's atoms again at its volume, to 0.003 eV/Å, and found its force constants by perturbation theory, at 500 eV and Γ. They were interpolated to 4×4×4 wavevectors, with the long-ranged forces of the Born charges. A mode's diffusivity sums its couplings to the others by the heat flux, and we gave that sum's delta function a Gaussian's standard deviation of 1.3 meV, which is four spacings of the lower half of the modes. The modes have Bose–Einstein statistics, and the structure is frozen at every temperature. Anharmonicity, the long free paths of sound waves, any electrons' heat and a film's interfaces are left out.", "known_error": "It usually reads low, and it failed its check on films. For about 55 bulk oxide glasses at room temperature, it gave a median 0.8 of the measured value, and 0.65 to 1.1 for eight in ten. About a quarter of those were measured as diffusivities, which we multiplied by our own heat capacities. For 19 oxide and nitride films the median was 0.8 too, but that range was 0.5 to 1.6, and it predicted the changes between one laboratory's films no better than assuming none. In–Zn and In–Ga–Zn oxides read 0.45 to 0.75, and no oxide of Hf or Zr could be checked. Other temperatures are nearly unchecked, and the cold values can be much lower still, as Si₃N₄'s was at 100 K.", "at_300_k_w_per_m_k": 0.805, "along_x_y_and_z_at_300_k_w_per_m_k": [0.817, 0.764, 0.833], "by_temperature_w_per_m_k": {"100 K": 0.483, "150 K": 0.622, "200 K": 0.706, "250 K": 0.763, "300 K": 0.805, "400 K": 0.861, "500 K": 0.896, "600 K": 0.919}}, "dielectric_response": {"method": "Perturbation theory in r²SCAN+rVV10 by our DFT code, on a shifted 2×2×2 mesh, with the ions' part from the harmonic modes at Γ. One soft mode can dominate that part in a cell.", "known_error": "These weren't themselves checked against measurements. In 356 oxide cells both constants were a median 2% above those of a method in VASP, whose static constant erred by about 25% against measured oxides. That one was 1.6 to 1.8 times too high for five of nine films with much La or Zr, and only 0.4 to 0.6 of the four highest measured constants, those of Nb₂O₅, SrTa₂O₆, LaLuO₃ and a bismuth borate.", "electronic_dielectric_constant": 2.44, "static_dielectric_constant": 5.35, "mean_born_charges_e": {"Ca": 2.33, "Ge": 3.26, "O": -1.66, "Si": 3.27}}, "run_times": ["r²SCAN+rVV10 relaxation, perturbation theory with a field and Allen–Feldman sums in our DFT code (99 atoms): 346 s on 16 vCPUs (AMD EPYC)."]}